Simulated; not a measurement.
{"formula": "LaAg2Si2", "space_group": "I4/mmm", "property": "surface energy and work function", "of": {"face": "(0 0 1)", "terminations": ["2 Ag, with Si at 1.49 Å beneath it as cut", "Si, with La at 1.17 Å beneath it as cut"]}, "method": {"name": "r²SCAN on a slab", "program": "dft", "known_error": "In our r²SCAN tests, work functions were 0.2 eV too low on average and up to 0.7 (37 faces of 16 crystals), and five elements' mean surface energies within 21% of measurement; compounds' are untested."}, "notes": ["The surface stress is rough: in our test on one face of a metal, it went from 0.8 to 1.9 N/m with the mesh and the thickness.", "The cut breaks 21.5 Ag–Si (2.62 Å) and 21.5 La–Ag (3.42 Å) bonds per nm², for the two new faces together.", "The slab's two sides differ, so its energy and stress are their means, and any pair of numbers is in the order of the terminations.", "The slab is bare and stoichiometric. A learned potential (PET-OMat) chose its cut and starting positions, from which r²SCAN relaxed it, with its middle held. A reconstruction may have been missed, and no other thickness was tried."], "structure": {"cell": {"a": 4.312, "c": 10.634}, "sites": [["La", "2a", 0, 0, 0], ["Ag", "4d", 0, 0.5, 0.25], ["Si", "4e", 0, 0, 0.39]], "relaxed_in": "r²SCAN", "starting_structure": "a measured one from the Crystallography Open Database", "slab": {"atoms": 15, "thickness_A": 16.0, "surface_cell": {"a": 4.31, "b": 4.31, "gamma": 90.0}}}, "values": {"mean_surface_energy_J_per_m2": 1.3, "work_function_eV": [3.89, 4.74], "mean_tensile_surface_stress_averaged_over_directions_N_per_m": 0.7, "outer_atoms_move_out_from_slab_middle_A": [{"Ag": -0.15}, {"Si": -0.05}]}, "ground_state": {"method": "r²SCAN", "program": "dft", "energy_above_hull_meV_per_atom": 0, "magnetic_order": "none"}, "notes_on_the_results": {"notes": ["Another cut of this face gives 1.29 J/m²."]}, "run_times": {"this_property": ["The learned potential PET-OMat, first guess at the structure, which DFT may not use (5 atoms): 13 s on 4 vCPUs (AMD EPYC).", "The learned potential PET-OMat, screening and relaxations of candidate slabs, 3 runs (at most 112 atoms): from 28 s (1 face) to 1.8 min (12 faces) on 16 vCPUs, summing to 2.8 min.", "r²SCAN relaxation in a fixed cell, 5 runs (cell with vacuum): from 18 s (15 atoms, 81 k-points, 5 steps) to 59 s (40 atoms, 30 k-points, 5 steps) on 16 vCPUs (AMD EPYC), summing to 3.1 min.", "r²SCAN single point, 6 runs: from 18 s (10 atoms, 1,053 k-points) to 67 s (40 atoms, 63 k-points, cell with vacuum) on 16 vCPUs (AMD EPYC), summing to 4.2 min.", "r²SCAN single point, 4 runs: from 13 s (5 atoms, 13×13×13 k-mesh) to 78 s (5 atoms, 2,025 k-points) on 4 vCPUs (AMD EPYC), summing to 3.0 min.", "Together these used 2.9 vCPU-hours.", "These runs were for 5 cuts of its faces together."]}}